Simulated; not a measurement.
{"formula": "VCoPt", "space_group": "Cmcm", "property": "orbital make-up of the electronic states", "method": {"name": "r²SCAN, with Löwdin's projections of the states", "program": "our DFT code", "known_error": "In our tests on 61 crystals, our DFT code and VASP agreed within 0.05 eV on a centre and 1 point on a share nine times in ten, but another choice of orbitals often changes a share by 10 to 60% of itself, and typically moves a centre by 0.1 eV, or by 0.3 for an early metal's d and 0.7 for a metal's p."}, "notes": ["Our DFT code projects the states on free atoms' orbitals, made orthogonal by Löwdin's method, and our own script averages over energy, so counts and shares are approximate.", "A shell's centre is the mean energy of the middle 80% of its filled states, over all its element's atoms, and its marks are the means around their 10% and 90% points. Its count includes its share of the bonds, so a formally empty shell has one too.", "Energies are from the Fermi level, and states are counted down to −12 eV, or −17 for V 3d. A shell may have gaps between its marks, so its centre is a mean and needn't be a level. Weight in a distant band can pull a mark far out, and the centre too.", "Densities of states are of both spins, and are converged to about 5%, except beside narrow peaks and in dips. Those at the Fermi level are averaged over about 0.1 eV, so beside a steep edge they take in its tail.", "The rest of the states lies in shells that aren't named, such as most elements' outer s, or in no orbital, as between the atoms. Most metals' empty p shells aren't projected on, so their neighbours' counts and shares take in part of that weight.", "These states are calculated without spin–orbit coupling, which would split Pt 5d.", "The remaining notes are on the crystal's structure and ground state.", "r²SCAN puts the magnetic metals Cr, Fe and Co too low in energy beside many of their compounds, so one that has been made can seem unstable, most of all where that element is among its competing phases.", "r²SCAN can give a metal moments that are too large, or that the real one lacks, and can choose the wrong order."], "values": {"filled_shells": {"V 3d": {"electrons_per_atom": 3.9, "centre_eV": -2.18, "lower_mark_eV": -5.4, "upper_mark_eV": -0.3}, "Co 3d": {"electrons_per_atom": 7.7, "centre_eV": -2.6, "lower_mark_eV": -4.7, "upper_mark_eV": -0.7}, "Pt 5d": {"electrons_per_atom": 8.9, "centre_eV": -4.17, "lower_mark_eV": -5.9, "upper_mark_eV": -1.6}}, "states_at_the_fermi_level_per_eV_per_atom": 0.9, "mean_states_per_eV_per_atom_in_ranges_from_the_fermi_level": {"−1.5 to 0 eV": 1.09, "−0.3 to 0 eV": 1.06, "0 to 0.3 eV": 0.8, "0 to 1.5 eV": 1.06}, "shares_at_the_fermi_level_percent": {"V 3d": 43, "Co 3d": 33, "Pt 5d": 13, "the rest": 11}, "states_at_the_fermi_level_per_eV_per_atom_of_its_element": {"V 3d": 1.16, "Co 3d": 0.89, "Pt 5d": 0.36}}, "structure": {"cell": {"a": 3.679, "b": 11.167, "c": 3.848}, "sites": [["V", "4c", 0, 0.0996, 0.25], ["Co", "4c", 0, 0.748, 0.25], ["Pt", "4c", 0, 0.4142, 0.25]], "relaxed_in": "r²SCAN", "starting_structure": "a calculated one from the Alexandria database"}, "ground_state": {"method": "r²SCAN", "program": "our DFT code", "energy_above_hull_meV_per_atom": 117, "magnetic_order": "antiferromagnetic"}, "notes_on_the_results": {"notes": ["Within 1.5 eV of the Fermi level the density of states, per eV and atom and averaged over about 0.1 eV, is highest (1.56) at −1.40 eV. Within 1.5 eV of the Fermi level it is lowest (0.75) at +0.60 eV."]}, "run_times": {"this_property": ["Our DFT code, r²SCAN single point with density of states (12 atoms, 360 k-points, 1,836-point k-mesh for the density of states, spin-polarised): 2.1 min on 16 vCPUs (AMD EPYC)."]}}